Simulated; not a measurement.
{"what": "The passage of one Sb atom through monolayer 1H-MoS₂ with two S vacancies, one in each face and as close as they can be.", "series": ["Metals through monolayer 1H-MoS₂ with two S vacancies, one in each face and as close as they can be (the metal changes)", "Sb through openings in monolayer 1H-MoS₂ (the opening changes)", "Sb through sheets with two chalcogen vacancies, one in each face and as close as they can be (the sheet changes)"], "method": "Plane-wave PAW DFT in our DFT code, with a smooth cutoff about 450 eV, Gaussian smearing of 0.01 eV, a dipole correction and a search for lower electronic states at each minimum and top. Structures, and every value that names no other method, are from r²SCAN+rVV10 on Γ alone, at its own lattice constant. The values of HSE06+rVV10, rev-vdW-DF2, RPBE are single points at those structures, and not their own minima or saddles. HSE06's rVV10 has our DFT code's own fitted damping. RPBE has no dispersion. Each value under energies includes the change that r²SCAN+rVV10 gave on a Γ-centred 3×3 k-mesh. The periodic cell is neutral, with one guest, and the sheet free-standing, with no substrate, metal film or field. Energies are static, with no zero-point or thermal terms, and with collinear spin and no spin–orbit coupling.", "search": "The learned potential PET-MAD-S 1.6 proposed the structures: it dropped the atom on up to ten spots of each face (or of one, where they're alike) and put it at 16 random places in the sheet, all within 2.4 Å of the defect's middle, and relaxed 6 ways through, of which 2 had their minima relaxed in DFT. The minima and tops given here were then relaxed in r²SCAN+rVV10, with every atom free and the cell fixed, the tops by a climbing elastic band. The atom was also dropped into the widest channel in r²SCAN+rVV10 itself. The path is the lowest over all those hops, which may be joined through copies by symmetry. Hops that looked far lower than the highest weren't climbed. No path was tried on which the atom stays behind in place of one of the sheet's, so a lower route may exist.", "lab_check": "The barriers are unchecked, as we found no measured one for a metal's passage through a known opening. Against related measurements, mostly on supported sheets or bulk crystals, r²SCAN+rVV10 missed two of our marks. Taking a top under the free atom's energy plus 0.3 eV as passable, it gave 4 of 5 reported outcomes (3 of them inferred with DFT's help), but not the only one that was blocked, Au at bilayer silica. For K on graphene it gave a binding 46% (0.46 eV) stronger, and a height just over 7% lower, than those on graphite, against marks of 25% and 7%. It met our marks on 6 bond lengths in graphene's holes (1.2% off on average; 4 are EXAFS fits of N-doped carbon powders) and on adatoms' sites and magnetism (5 of 6 right, but not Co's site).", "known_errors": "The search can miss a lower path or minimum. A second one, with other random starts and twice the effort, moved 5 of 58 random cases' barriers by over 0.1 eV: one down by 0.4 eV (53%), and four up by 8 to 14%. Another learned potential led DFT to a barrier over 0.1 eV lower in 2 of 27 (by 4 to 5%), and to such a deeper minimum in 1 of 28 (by 7% of its binding). Cells about twice as large moved 10 barriers by 0.05 eV on average (1.5% of their mean, but 45% of the smallest), and their binding energies by up to 7%, though the cases that depend most on the k-mesh weren't among them. In 4 cases VASP, on the same structures, differed by up to 0.02 eV in the barrier (at most 8%) and up to 0.13 eV in the binding energy (29% of that one).", "definitions": "A minimum counts if the guest has pulled none of the sheet's atoms from its place and lies within 3.2 Å of the defect's axis, or else only where no other was found. A landing is the lowest such one that an atom dropped from that side relaxed into, which can lie within the sheet, or at which the proposed paths stopped at over 2.1 Å from the middle on that side, if the way from there has the same top. A barrier is the path's top over that landing, so it leaves out the energy to get away again afterwards. The binding energy is the free atom's and the empty sheet's, less that of the deepest minimum that counts, which needn't lie on the path. A height is over the sheet's middle plane, as that lies about the atom. The solid metal is rhombohedral Sb.", "empty_sheet": {"cell": "Mo27S52", "unstrained_lattice_constant_A": 3.172, "faces_are_alike": true, "widest_straight_channel_radius_to_the_nuclei_A": 1.73, "cell_moment_muB": {"r²SCAN+rVV10": 0.0, "HSE06+rVV10": 0.0, "rev-vdW-DF2": 0.0, "RPBE": 0.0}, "highest_filled_and_lowest_empty_level_from_the_upper_vacuum_eV": {"r²SCAN+rVV10": [-6.07, -4.88], "HSE06+rVV10": [-6.38, -4.7]}, "about": "This is the lowest form that was found from starts near the plain cut. One whose atoms have hopped to other sites could be lower.", "largest_move_as_the_opening_relaxed_A": 0.18}, "free_atom_moment_muB": {"r²SCAN+rVV10": 3.0, "HSE06+rVV10": 3.0, "rev-vdW-DF2": 3.0, "RPBE": 3.0}, "energies": {"barrier_from_above_eV": {"r²SCAN+rVV10": 3.57, "HSE06+rVV10": 2.93, "rev-vdW-DF2": 3.71, "RPBE": 4.04}, "binding_energy_eV": {"r²SCAN+rVV10": 2.89, "HSE06+rVV10": 3.37, "rev-vdW-DF2": 3.03, "RPBE": 2.06}, "top_over_the_free_atom_eV": {"r²SCAN+rVV10": 0.68, "HSE06+rVV10": -0.44, "rev-vdW-DF2": 0.68, "RPBE": 1.98}, "deepest_minimum_over_the_solid_metal_eV": {"r²SCAN+rVV10": -0.1}, "top_over_the_solid_metal_eV": {"r²SCAN+rVV10": 3.47}, "deepest_minimum_over_an_adatom_on_the_perfect_sheet_eV": {"r²SCAN+rVV10": -2.61, "HSE06+rVV10": -3.07, "rev-vdW-DF2": -2.54, "RPBE": -2.26}, "top_over_an_adatom_on_the_perfect_sheet_eV": {"r²SCAN+rVV10": 0.96, "HSE06+rVV10": -0.14, "rev-vdW-DF2": 1.17, "RPBE": 1.78}}, "agreement": {"barrier_from_above": "The 4 functionals span 1.11 eV (31% of r²SCAN+rVV10's value), and agree on the sign.", "binding_energy": "The 4 functionals span 1.31 eV (45% of r²SCAN+rVV10's value), and agree on the sign.", "top_over_the_free_atom": "The 4 functionals span 2.42 eV (356% of r²SCAN+rVV10's value), and differ in sign."}, "rates": {"about": "log₁₀ of the passages a second of an atom at the upper landing, by Arrhenius's law with an assumed, and not calculated, attempt frequency of 10¹³ per second. It leaves out getting away on the far side, and the atom's leaving by easier ways.", "at_100_C": {"r²SCAN+rVV10": -35.2, "HSE06+rVV10": -26.6, "rev-vdW-DF2": -37.1, "RPBE": -41.6, "spread_in_decades": 15.0}, "at_400_C": {"r²SCAN+rVV10": -13.7, "HSE06+rVV10": -8.9, "rev-vdW-DF2": -14.8, "RPBE": -17.2, "spread_in_decades": 8.3}}, "landing_from_above": {"height_A": 2.17, "nearest_neighbours_A": {"Mo": [2.76, 2.77, 2.78]}, "guest_hirshfeld_moment_muB": 0.26, "guest_bader_charge_e": 0.18, "largest_move_of_a_sheet_atom_A": 0.18, "cell_moment_muB": {"r²SCAN+rVV10": 1.0, "HSE06+rVV10": 1.0, "rev-vdW-DF2": 1.0, "RPBE": 1.0}, "highest_filled_and_lowest_empty_level_from_the_upper_vacuum_eV": {"r²SCAN+rVV10": [-5.88, -5.52], "HSE06+rVV10": [-6.15, -5.43]}}, "top_of_the_path": {"height_A": 0.0, "nearest_neighbours_A": {"Mo": [2.5, 2.5, 2.55]}, "guest_hirshfeld_moment_muB": 0.0, "guest_bader_charge_e": -0.1, "sheet_bonds_made": ["Mo–S from 4.14 to 2.57 Å", "Mo–S from 4.14 to 2.57 Å"], "largest_move_of_a_sheet_atom_A": 1.58, "cell_moment_muB": {"r²SCAN+rVV10": 1.0, "HSE06+rVV10": 1.0, "rev-vdW-DF2": 1.0, "RPBE": 1.0}, "highest_filled_and_lowest_empty_level_from_the_upper_vacuum_eV": {"r²SCAN+rVV10": [-5.49, -5.12], "HSE06+rVV10": [-5.91, -4.93]}, "energy_of_bending_the_sheet_alone_eV": 4.99}, "path": {"about": "From above to below, in r²SCAN+rVV10, without the finer mesh. Energies count from the landing from above, and the images' include the smearing's entropy.", "steps": [{"minimum_eV": 0.0, "height_A": 2.17, "nearest_neighbours_A": {"Mo": [2.76, 2.77, 2.78]}}, {"hop": "climbed", "top_eV": 3.53, "images_height_A": [2.17, 1.79, 1.44, 0.83, 0.0, -0.64, -1.32, -1.79, -2.17], "images_eV": [0.0, 0.83, 2.87, 3.35, 3.53, 3.39, 3.02, 0.82, 0.0], "images_cell_moment_muB": [1.0, 1.0, 1.0, 1.0, 1.0, 1.0, 1.0, 1.0, 1.0]}, {"minimum_eV": 0.0, "height_A": -2.17, "nearest_neighbours_A": {"Mo": [2.76, 2.77, 2.78]}}], "crosses_this_far_from_the_axis_A": 0.7, "higher_paths_tops_eV": [4.51]}, "structures": {"about": "Cartesian positions in Å, from r²SCAN+rVV10, of the guest and of 24 of the sheet's atoms about its way.", "cell": [[14.276, 8.242, 0.0], [-14.276, 8.242, 0.0], [0.0, 0.0, 17.0]], "empty": ["Mo 3.12 -1.80 0.00", "Mo 1.43 0.82 0.00", "S 3.05 0.02 1.55", "S 3.05 0.02 -1.55", "Mo 4.71 0.92 0.00", "Mo -1.43 0.82 0.00", "Mo -3.15 3.62 0.00", "S -1.54 2.63 1.55", "S -1.54 2.63 -1.55", "Mo 0.00 3.60 0.00", "S 1.54 2.63 1.55", "S 1.54 2.63 -1.55", "Mo 3.15 3.62 0.00", "Mo -1.56 -4.54 0.00", "Mo -3.12 -1.80 0.00", "S -1.51 -2.65 1.55", "S -1.51 -2.65 -1.55", "Mo 1.56 -4.54 0.00", "Mo 0.00 -1.65 0.00", "S 1.51 -2.65 1.55", "S 1.51 -2.65 -1.55", "Mo -4.71 0.92 0.00", "S -3.05 0.02 1.55", "S -3.05 0.02 -1.55"], "landing_from_above": ["Sb 0.01 0.04 2.22", "Mo 3.15 -1.80 0.04", "Mo 1.57 0.87 0.10", "S 3.20 0.02 1.60", "S 3.10 0.00 -1.52", "Mo 4.76 0.92 -0.01", "Mo -1.56 0.84 0.09", "Mo -3.16 3.63 0.00", "S -1.59 2.70 1.60", "S -1.53 2.64 -1.50", "Mo 0.01 3.62 0.05", "S 1.61 2.72 1.61", "S 1.54 2.66 -1.50", "Mo 3.17 3.65 0.00", "Mo -1.58 -4.56 -0.01", "Mo -3.16 -1.81 0.03", "S -1.57 -2.72 1.58", "S -1.54 -2.65 -1.52", "Mo 1.57 -4.55 0.00", "Mo -0.02 -1.71 0.06", "S 1.55 -2.71 1.58", "S 1.53 -2.64 -1.52", "Mo -4.76 0.91 -0.01", "S -3.19 0.01 1.59", "S -3.10 0.00 -1.53"], "top_of_the_path": ["Sb 0.59 0.34 0.00", "Mo 3.19 -1.96 0.00", "Mo 2.80 1.62 0.00", "S 3.35 -0.12 1.58", "S 3.35 -0.12 -1.58", "Mo 5.07 0.65 0.00", "Mo -1.82 0.99 0.00", "Mo -3.21 3.66 0.00", "S -1.64 2.77 1.58", "S -1.64 2.77 -1.58", "Mo -0.10 3.74 0.00", "S 1.57 2.96 1.58", "S 1.57 2.96 -1.58", "Mo 3.10 4.06 0.00", "Mo -1.67 -4.61 0.00", "Mo -3.19 -1.84 0.00", "S -1.64 -2.79 1.59", "S -1.64 -2.79 -1.59", "Mo 1.57 -4.61 0.00", "Mo -0.05 -2.08 0.00", "S 1.58 -2.80 1.58", "S 1.58 -2.80 -1.58", "Mo -4.83 0.86 0.00", "S -3.24 -0.03 1.59", "S -3.24 -0.03 -1.59"]}, "run_times": ["relaxation with r²SCAN+rVV10 in our DFT code (3 atoms): 6 s on 8 vCPUs (AMD EPYC).", "starting structures, relaxed by the learned potential PET-MAD-S 1.6 (79 atoms): 47 s on 4 vCPUs (AMD EPYC).", "r²SCAN+rVV10 relaxations in our DFT code, with searches for lower electronic states, 17 runs (79 to 80 atoms): 88 to 283 s each on 16 vCPUs (AMD EPYC).", "a search for resting places and paths, by the learned potential PET-MAD-S 1.6 (80 atoms): 723 s on 8 vCPUs (AMD EPYC).", "r²SCAN+rVV10 climbing elastic band in our DFT code, with a search for lower electronic states at its top, 3 runs (80 atoms): 1,509 to 2,815 s each on 16 vCPUs (AMD EPYC).", "single points in our DFT code, with searches for lower electronic states, by r²SCAN+rVV10, rev-vdW-DF2, RPBE, 4 runs (1 to 80 atoms): 48 to 543 s each on 16 vCPUs (AMD EPYC).", "HSE06+rVV10 single point in our DFT code, started from r²SCAN+rVV10's, with searches for lower electronic states, 3 runs (1 to 80 atoms): 15 to 40 s each on one H200.", "single points in our DFT code, with searches for lower electronic states, by r²SCAN+rVV10 (79 atoms): 1,030 s on 16 vCPUs (Intel Xeon).", "HSE06+rVV10 single point in our DFT code, started from r²SCAN+rVV10's, with searches for lower electronic states (79 atoms): 34 s on one H100.", "r²SCAN+rVV10 relaxation of the solid metal in our DFT code (2 atoms): 16 s on 8 vCPUs (AMD EPYC)."]}